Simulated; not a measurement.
{"formula": "C7H13EuN2O12", "space_group": "P-1", "property": "refractive index and optical absorption", "method": {"name": "r²SCAN+rVV10 by independent particles, moved to HSE06's gap, without excitons, local fields, phonons or spin–orbit coupling", "program": "dft", "known_error": "We have no test on magnets, and in our tests on 54 other crystals with direct gaps over 1.2 eV, it missed the refractive index measured below the gap by 3% on average."}, "notes": ["Spin–orbit coupling, which is left out, splits a partly filled f shell, and may change the gap and this spectrum markedly.", "The onsets share the error of HSE06's gap. We have no test on trivalent europium, whose empty 4f level may set the gap, and in our tests on three chalcogenides of divalent europium, whose gaps start from 4f levels, HSE06 was 1 to 1.5 eV narrower than the measured gap.", "Coordinates of k are in the reciprocal axes of the conventional cell.", "The remaining notes are on the crystal's structure and ground state.", "r²SCAN puts Eu's filled 4f levels too high, which narrows the gap of a compound of divalent Eu or closes it, and its volume can be 5% too small. It also binds trivalent Eu too weakly, by about 0.6 eV for each Eu atom beyond its usual error, in our test against measurement.", "Beside the open 4f shell of trivalent Ce, Eu or Yb, the gap in r²SCAN+rVV10 usually opens at the 4f levels, and was 4 to 8 times too narrow in our tests on five oxides.", "r²SCAN+rVV10 can choose the wrong magnetic order, or give one to a crystal that really has none."], "caution": "The crystal's structure or ground state is in some doubt; see the notes after the results.", "structure": {"cell": {"a": 9.314, "b": 10.958, "c": 13.433, "alpha": 89.04, "beta": 87.91, "gamma": 67.26}, "sites": [["N", "2i", 0.0965, 0.3509, 0.3708], ["N", "2i", 0.0987, 0.3431, 0.873], ["N", "2i", 0.2202, 0.5711, 0.1138], ["N", "2i", 0.222, 0.5655, 0.6302], ["H", "2i", 0.0712, 0.0235, 0.1183], ["H", "2i", 0.0756, 0.0162, 0.6166], ["H", "2i", 0.107, 0.1523, 0.1159], ["H", "2i", 0.1127, 0.1439, 0.6179], ["H", "2i", 0.177, 0.744, 0.3805], ["H", "2i", 0.1865, 0.7641, 0.6302], ["H", "2i", 0.1884, 0.7316, 0.8762], ["H", "2i", 0.188, 0.7684, 0.112], ["H", "2i", 0.2109, 0.8734, 0.383], ["H", "2i", 0.2233, 0.8601, 0.874], ["H", "2i", 0.3095, 0.9789, 0.1895], ["H", "2i", 0.3116, 0.9657, 0.6874], ["H", "2i", 0.3198, 0.9721, 0.0399], ["H", "2i", 0.3265, 0.9678, 0.5354], ["H", "2i", 0.3763, 0.7037, 0.2874], ["H", "2i", 0.3881, 0.6959, 0.4729], ["H", "2i", 0.3935, 0.5844, 0.7008], ["H", "2i", 0.3978, 0.6757, 0.7878], ["H", "2i", 0.4023, 0.6887, 0.9714], ["H", "2i", 0.4033, 0.9601, 0.2849], ["H", "2i", 0.4062, 0.9492, 0.7821], ["H", "2i", 0.4197, 0.5712, 0.5404], ["H", "2i", 0.4238, 0.5775, 0.0501], ["H", "2i", 0.4413, 0.5657, 0.232], ["H", "2i", 0.4498, 0.9323, 0.9566], ["H", "2i", 0.4646, 0.9241, 0.4569], ["Eu", "2i", 0.3922, 0.2738, 0.3714], ["Eu", "2i", 0.396, 0.2646, 0.8721], ["C", "2i", 0.0079, 0.4792, 0.3716], ["C", "2i", 0.0113, 0.4717, 0.874], ["C", "2i", 0.0308, 0.2632, 0.3715], ["C", "2i", 0.0319, 0.2559, 0.8769], ["C", "2i", 0.0988, 0.5669, 0.3727], ["C", "2i", 0.1036, 0.5581, 0.8679], ["C", "2i", 0.1304, 0.6938, 0.6295], ["C", "2i", 0.1299, 0.6996, 0.1159], ["C", "2i", 0.1411, 0.1209, 0.3726], ["C", "2i", 0.1425, 0.1131, 0.8725], ["C", "2i", 0.1517, 0.4839, 0.1198], ["C", "2i", 0.1548, 0.4772, 0.6284], ["C", "2i", 0.2583, 0.3382, 0.1206], ["C", "2i", 0.26, 0.3316, 0.6232], ["O", "2i", 0.0274, 0.6894, 0.367], ["O", "2i", 0.0328, 0.6811, 0.8672], ["O", "2i", 0.0862, 0.0336, 0.3732], ["O", "2i", 0.0891, 0.025, 0.8712], ["O", "2i", 0.1552, 0.0562, 0.113], ["O", "2i", 0.1602, 0.048, 0.6119], ["O", "2i", 0.2443, 0.5079, 0.3793], ["O", "2i", 0.2497, 0.4985, 0.8633], ["O", "2i", 0.2615, 0.7761, 0.3869], ["O", "2i", 0.274, 0.7631, 0.8787], ["O", "2i", 0.2843, 0.1013, 0.3725], ["O", "2i", 0.285, 0.2822, 0.5379], ["O", "2i", 0.286, 0.0937, 0.8693], ["O", "2i", 0.2867, 0.2785, 0.0394], ["O", "2i", 0.31, 0.2891, 0.203], ["O", "2i", 0.3125, 0.2725, 0.702], ["O", "2i", 0.4064, 0.9057, 0.7197], ["O", "2i", 0.4077, 0.9221, 0.2196], ["O", "2i", 0.4227, 0.9055, 0.0209], ["O", "2i", 0.4302, 0.9007, 0.5202], ["O", "2i", 0.4386, 0.6552, 0.229], ["O", "2i", 0.4615, 0.6369, 0.5213], ["O", "2i", 0.4625, 0.6186, 0.7329], ["O", "2i", 0.4747, 0.633, 0.021]], "relaxed_in": "r²SCAN+rVV10", "starting_structure": "a measured one from the Crystallography Open Database"}, "values": {"refractive_index_at_long_wavelengths": 1.66, "electronic_permittivity": 2.75, "refractive_index_at_589_nm": 1.69, "refractive_index_at_589_nm_by_polarisation": {"perpendicular to the ab plane": 1.56, "at 22° from a": 1.72, "at 45° from b": 1.79}, "birefringence_at_long_wavelengths": 0.203, "birefringence_at_589_nm": 0.225, "abbe_number": 21, "onset_of_direct_absorption_at_1_per_μm_eV": 2.96, "onset_above_band_gap_eV": 0.0, "onset_of_direct_absorption_at_10_per_μm_eV": 5.79, "direct_absorption_at_589_nm_per_μm": 0, "efficiency_of_an_ideal_solar_cell_0.5_μm_thick_by_direct_absorption_percent": 4.5}, "ground_state": {"method": "r²SCAN+rVV10", "program": "dft", "energy_above_hull_meV_per_atom": 113, "magnetic_order": "ferromagnetic", "kind_of_order_is_decided_in_this_method": false}, "notes_on_the_results": {"notes": ["Every transition is moved up by 2.58 eV, which makes the least direct gap 2.96 eV, as in HSE06. That is also its band gap.", "The transition across r²SCAN+rVV10's least direct gap, at the zone-boundary point k = (0, 0.5, 0.5), is forbidden or nearly so: its Kane energy 2|p|²/m is under 0.01 eV. No transition at that point up to 3.0 eV higher has a mean Kane energy of 1 eV.", "Some polarisation reaches 1 per μm at 2.96 eV, and at 3.14 eV all of them do, a spread of 0.18 eV. The first polarisation lies nearly perpendicular to the ab plane and the last at 28° from c, 28° apart. In between, the strongest absorption falls back to 1.8 per μm, at 3.03 eV.", "Up to 10 eV, the mean ε₂, smoothed by 0.1 eV, has 5 peaks, of which the lowest in energy and the most prominent are 0.41 at 3.2 eV, 2.1 at 6.5 eV, 1.5 at 7.5 eV and 2.3 at 9.1 eV.", "Sunlight (AM1.5G) offers 2.1 mA/cm² above the band gap of 2.96 eV, of which a film 500 nm thick on a mirror, with no reflection at its front, absorbs 1.8. With only the radiative loss of a perfect absorber with that gap, a film's efficiency would be 4.5%. That is as uncertain as the absorption near the edge.", "The shift exceeds the gap that it corrects, so the strength of the absorption near the edge is uncertain. Where that absorption is strong, the index is uncertain too, even at long wavelengths. In a magnet one shift for all transitions is crude, and those within an ion's own shell, which colour many such crystals, are missing. Local fields would lower the index and the absorption most for light polarised perpendicular to its chains. r²SCAN+rVV10 misplaces the f levels of Eu, so the transitions from or to them are unreliable.", "The remaining notes are on the crystal's structure and ground state.", "The crystal's relaxation began in space group P2_1/m with 70 atoms in the primitive cell, and didn't keep that symmetry.", "Its Eu has a moment of about 6 μB, which marks it as trivalent, or nearly so. The real trivalent ion has no moment in its ground state, since its orbital moment, which is left out here, cancels its spin. r²SCAN+rVV10 also puts its one empty majority-spin 4f level at or just above the Fermi level, which closes any real gap or makes it far too narrow.", "The magnetic order is undecided, since the lowest states are too close to rank with confidence."]}, "run_times": {"this_property": ["HSE06 single point with band energies (140 atoms, 4 k-points, bands at 1 k-point, spin-polarised): 2.3 min on 32 vCPUs (AMD EPYC).", "r²SCAN+rVV10 single point with independent-particle optics (140 atoms, 40 k-points, 658 bands, k·p interpolation between the k-points, spin-polarised): 10 min on 16 vCPUs (AMD EPYC).", "r²SCAN+rVV10 single point with independent-particle optics, with its SCF unconverged, 2 runs (140 atoms, 40 k-points, 1 k-point for the optics, 200 empty bands, spin-polarised): 51 to 91 min each on 16 vCPUs (AMD EPYC).", "r²SCAN+rVV10 single point with independent-particle optics (140 atoms, 40 k-points, 1 k-point for the optics, 200 empty bands, spin-polarised): 60 min on 32 vCPUs (Intel Xeon).", "Together these used 74 vCPU-hours."]}}